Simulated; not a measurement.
{"formula": "Mg14FeCrO16", "space_group": "Pmmm", "property": "phonon spectrum", "method": {"name": "harmonic phonons by finite displacements in r²SCAN+U", "program": "Our DFT code for the forces and phonopy 4.13 for the interpolation, with our own scripts for the force constants and sums", "known_error": "In our tests of r²SCAN, 11 of 136 crystals with a measured structure had an imaginary mode, and in 7 crystals whose lowest mode was at 20i to 73i cm⁻¹, VASP's lay within 9 cm⁻¹ of it."}, "notes": ["The force constants are from frozen waves at 8 distinct wavevectors, on a superlattice that is at least 8 Å across.", "Its magnetic state has less symmetry than its space group, as has any distortion that comes with it, which can split modes, and where it makes two kinds of one named point, the softer is listed.", "The LO–TO splitting is from Born charges and ε∞ found by perturbation theory in our DFT code with PBEsol+U, on the crystal as relaxed in PBEsol+U, with a U of 2.8 eV on Cr and 3.5 eV on Fe, so the longitudinal modes and the highest frequency are less sure than the rest.", "The optical frequencies at Γ are without the shift of the longitudinal modes.", "The zone's boundary is listed only where a wave doubles the cell.", "But for a few atoms, the crystal's cell is nearly 16 copies of a smaller one.", "The smaller cell's bands and phonon branches are folded into this one's zone, so a gap may be direct, or a state or mode lie at Γ, only by that folding.", "The dispersion's lines are in the reciprocal axes of the conventional cell, and run from Γ up to the wave that doubles the primitive cell. A point with * is interpolated, which is least sure for the lowest branches, and can make a real mode imaginary. At ζ = 0 the longitudinal modes have their shift for that direction. On a superlattice under 10 Å across, a low mode with * can be off by half or more, as one was in our test of HfVGe. The moments make some equivalent directions unlike. Each line is only one of those, and its indices don't say which. Only the lowest and the highest modes are listed, and … stands for the rest.", "A negative frequency is an imaginary one.", "Wavevectors q are in the reciprocal axes of the conventional cell.", "The remaining notes are on the crystal's structure and ground state.", "In our tests on oxides, the gap in r²SCAN with a U missed measured ones by 0.5 eV on average, and was about as often too wide as too narrow.", "r²SCAN+U can choose the wrong magnetic order, or give one to a crystal that really has none.", "With a U, an order of the d orbitals can distort a crystal far more than it really does."], "caution": "Some of these results are doubtful; see the notes after them.", "values": {"has_imaginary_modes": true, "most_imaginary_frequency_cm-1": -183, "most_imaginary_at": "q = (1/2, 0, 1/2)", "highest_frequency_cm-1": 698, "optical_frequencies_at_gamma_cm-1": [168, 180, 183, 202, 205, 208, 212, 214, 219, 219, 224, 252, 256, 266, 267, 276, 279, 287, 287, 296, 300, 300, 301, 302, 310, 316, 320, 325, 328, 338, 341, 346, 349, 351, 351, 351, 360, 363, 364, 366, 370, 371, 374, 381, 383, 384, 390, 400, 400, 400, 403, 404, 404, 407, 407, 409, 409, 421, 422, 423, 431, 434, 435, 437, 439, 441, 445, 446, 451, 457, 458, 463, 472, 475, 481, 487, 489, 498, 503, 503, 509, 509, 535, 539, 541, 568, 574, 580, 584, 608, 609, 618, 642], "highest_longitudinal_frequency_at_gamma_cm-1": 698, "frequencies_at_zone_boundary_cm-1": {"q = (1/2, 0, 1/2)": [-183, 183, 189, 195, 197, 206, 214, 220, 244, 245, 257, 260, 260, 261, 262, 266, 269, 271, 271, 272, 275, 275, 276, 279, 279, 282, 284, 294, 314, 317, 319, 325, 326, 331, 339, 347, 347, 348, 354, 355, 356, 358, 360, 364, 365, 366, 367, 368, 370, 372, 372, 372, 375, 378, 385, 390, 392, 392, 400, 400, 401, 407, 434, 437, 445, 446, 446, 451, 454, 458, 459, 459, 470, 474, 481, 482, 488, 498, 501, 502, 507, 509, 521, 526, 549, 571, 573, 574, 575, 583, 599, 599, 609, 613, 630, 635], "q = (1/2, 1/2, 1/2)": [-178, 181, 183, 188, 206, 220, 222, 228, 232, 235, 238, 240, 244, 248, 249, 252, 265, 269, 270, 271, 273, 280, 281, 282, 282, 285, 289, 292, 316, 317, 317, 321, 322, 342, 346, 352, 358, 360, 362, 362, 364, 373, 374, 375, 377, 379, 380, 385, 386, 387, 388, 390, 391, 393, 396, 400, 402, 406, 408, 409, 410, 412, 413, 419, 421, 423, 423, 426, 426, 439, 439, 441, 451, 454, 464, 464, 477, 484, 484, 497, 505, 528, 540, 541, 542, 548, 559, 561, 596, 597, 601, 614, 623, 624, 638, 642], "q = (1/2, 1/2, 0)": [-173, 184, 188, 192, 201, 214, 226, 235, 239, 243, 244, 246, 248, 250, 251, 253, 256, 257, 257, 263, 270, 280, 282, 288, 288, 289, 292, 292, 293, 322, 325, 327, 333, 334, 342, 342, 343, 347, 348, 350, 350, 352, 355, 366, 367, 379, 387, 388, 389, 389, 391, 395, 396, 398, 404, 406, 406, 407, 407, 410, 411, 412, 414, 417, 419, 419, 420, 434, 438, 449, 453, 454, 461, 461, 463, 466, 473, 476, 479, 499, 519, 524, 542, 544, 568, 568, 572, 573, 579, 583, 597, 610, 610, 613, 630, 635], "q = (1/2, 0, 0)": [-172, 173, 180, 182, 202, 205, 222, 229, 242, 243, 252, 252, 254, 255, 256, 262, 263, 265, 267, 270, 270, 276, 280, 285, 298, 298, 304, 306, 317, 317, 324, 328, 328, 329, 334, 338, 339, 339, 342, 342, 344, 353, 354, 354, 358, 360, 362, 368, 372, 373, 375, 377, 378, 389, 391, 399, 401, 401, 402, 411, 413, 417, 418, 418, 427, 430, 431, 431, 452, 457, 462, 465, 472, 477, 478, 486, 498, 502, 506, 531, 537, 538, 542, 545, 557, 562, 564, 569, 572, 576, 587, 597, 599, 607, 615, 628], "q = (0, 1/2, 0)": [107, 112, 115, 118, 170, 174, 190, 202, 205, 207, 208, 213, 234, 243, 246, 247, 265, 270, 273, 274, 275, 275, 278, 294, 296, 300, 303, 305, 318, 320, 323, 327, 338, 340, 344, 345, 345, 357, 357, 359, 369, 370, 375, 377, 380, 382, 388, 389, 392, 393, 395, 398, 399, 404, 406, 409, 411, 411, 413, 414, 418, 419, 421, 422, 425, 430, 430, 437, 446, 451, 452, 455, 467, 475, 475, 476, 477, 477, 489, 503, 505, 514, 520, 523, 523, 526, 529, 532, 568, 570, 596, 598, 626, 628, 690, 692], "q = (0, 0, 1/2)": [108, 108, 109, 112, 150, 161, 195, 207, 208, 210, 212, 217, 234, 235, 238, 258, 258, 261, 262, 268, 283, 289, 294, 300, 302, 306, 308, 309, 311, 316, 338, 339, 339, 346, 346, 353, 353, 356, 357, 357, 357, 368, 372, 381, 381, 386, 390, 390, 396, 396, 398, 399, 401, 404, 409, 410, 410, 411, 411, 415, 417, 421, 423, 424, 425, 425, 426, 440, 440, 448, 457, 460, 464, 467, 476, 476, 478, 483, 492, 499, 506, 506, 513, 516, 525, 533, 537, 541, 545, 553, 605, 605, 634, 635, 658, 673], "q = (0, 1/2, 1/2)": [130, 136, 142, 145, 146, 154, 155, 168, 202, 209, 238, 241, 245, 247, 248, 250, 264, 267, 271, 274, 277, 279, 281, 289, 289, 290, 295, 296, 302, 306, 307, 308, 343, 349, 352, 357, 362, 364, 366, 372, 374, 376, 377, 378, 382, 382, 383, 384, 391, 391, 394, 397, 397, 403, 406, 407, 408, 410, 414, 415, 416, 420, 420, 426, 429, 435, 436, 438, 440, 441, 444, 446, 448, 474, 476, 483, 485, 489, 492, 497, 510, 513, 514, 522, 524, 526, 542, 544, 551, 557, 570, 571, 661, 664, 679, 688]}, "dispersion_cm-1": {"(ζ, 0, 0)": {"ζ = 0": [0, 0, 0, 168, 180, 183, 202, 205, 208, 212, 214, 219, 219, 225, 252, 256, 266, "…", 608, 609, 618, 642, 676], "ζ = 1/4*": [105, 109, 111, 179, 192, 197, 210, 213, 220, 223, 228, 229, 242, 253, 253, "…", 601, 612, 625, 638, 660], "ζ = 1/2": [-172, 173, 180, 182, 202, 205, 222, 229, 242, 243, 252, 252, 254, 255, 256, "…", 597, 599, 607, 615, 628]}, "(0, ζ, 0)": {"ζ = 0": [0, 0, 0, 168, 180, 183, 202, 205, 208, 212, 214, 219, 219, 224, 252, 256, 266, 267, "…", 607, 609, 618, 642, 698], "ζ = 1/4*": [58, 59, 91, 159, 159, 182, 184, 206, 212, 213, 217, 218, 226, 245, 247, "…", 593, 619, 624, 666, 698], "ζ = 1/2": [107, 112, 115, 118, 170, 174, 190, 202, 205, 207, 209, 213, 234, 243, 246, "…", 598, 626, 628, 690, 692]}, "(0, 0, ζ)": {"ζ = 0": [0, 0, 0, 168, 180, 184, 202, 205, 208, 212, 214, 219, 219, 224, 252, 256, 266, "…", 608, 609, 618, 642, 671], "ζ = 1/4*": [56, 58, 80, 150, 155, 185, 199, 212, 213, 215, 215, 218, 226, 230, 239, "…", 608, 621, 638, 644, 673], "ζ = 1/2": [107, 108, 109, 112, 150, 161, 195, 207, 208, 210, 212, 217, 234, 235, 238, "…", 605, 634, 635, 658, 673]}}, "density_of_states": {"bin_width_cm-1": 40, "percent_of_modes": [0, 0, 1, 1, 3, 6, 10, 9, 9, 15, 15, 9, 5, 6, 5, 2, 2, 0], "percent_imaginary": 0.4}, "mean_frequency_cm-1": null, "zero_point_energy_meV_per_atom": null, "vibrational_entropy_J_per_K_mol_atoms": null, "isochoric_heat_capacity_J_per_K_mol_atoms": null}, "structure": {"cell": {"a": 4.223, "b": 8.365, "c": 8.571}, "sites": [["Mg", "1a", 0, 0, 0], ["Mg", "1g", 0, 0.5, 0.5], ["Mg", "2o", 0.5, 0.2493, 0], ["Mg", "2p", 0.5, 0.2499, 0.5], ["Mg", "2s", 0.5, 0, 0.2505], ["Mg", "2t", 0.5, 0.5, 0.254], ["Mg", "4u", 0, 0.2507, 0.2508], ["Fe", "1c", 0, 0, 0.5], ["Cr", "1e", 0, 0.5, 0], ["O", "1b", 0.5, 0, 0], ["O", "1d", 0.5, 0, 0.5], ["O", "1f", 0.5, 0.5, 0], ["O", "1h", 0.5, 0.5, 0.5], ["O", "2m", 0, 0.2526, 0], ["O", "2n", 0, 0.2481, 0.5], ["O", "2q", 0, 0, 0.241], ["O", "2r", 0, 0.5, 0.2651], ["O", "4v", 0.5, 0.2501, 0.2498]], "relaxed_in": "r²SCAN+U (U = 2.5 eV on Fe and 1 eV on Cr)", "starting_structure": "a calculated one from the Materials Project"}, "ground_state": {"method": "r²SCAN+U", "program": "our DFT code", "energy_above_hull_meV_per_atom": 59, "magnetic_order": "antiferromagnetic"}, "notes_on_the_results": {"notes": ["There are imaginary modes at 4 of the 8 wavevectors that were calculated. The lowest calculated mode is 183i cm⁻¹ at q = (1/2, 0, 1/2). It has 89% of its kinetic energy on O and 11% on Mg. O moves furthest. So the crystal would distort at 0 K, unless zero-point motion prevents it. Heat can make such a structure stable, which harmonic phonons can't show.", "The sums over the modes don't count as values, since they need every mode to be real. With every imaginary mode, which is 0.4% of all, taken as a real one of the same size, the sums over the zone give a mean frequency of 382 cm⁻¹, a zero-point energy of 71.0 meV per atom, and at 298 K an entropy of 14.7 and a heat capacity of 18.8 J/(K·mol of atoms).", "The forces are those of its calculated antiferromagnetic order at 0 K.", "Its d or f orbitals are ordered, and how its modes split depends on which of their states the search found.", "The remaining notes are on the crystal's structure and ground state.", "The crystal's relaxation began in space group P4/mmm with 32 atoms in the primitive cell, and didn't keep that symmetry.", "The lowest calculated mixture of competing phases rests on the fitted energy of Fe, with which that metal's compounds are usually off by 0.1 eV for each of its atoms, and seldom by over 0.3. Alloys and other metal-rich compounds of Fe are left out in r²SCAN+U, and one of them might lower the mixture."]}, "run_times": {"this_property": ["Our DFT code, r²SCAN+U single point, 262 runs (spin-polarised): from 95 s (64 atoms, 48 k-points) to 19 min (128 atoms, 24 k-points) on 16 vCPUs, summing to 32 h.", "Our DFT code, PBEsol+U single point, 2 runs (64 atoms, 3×3×3 k-mesh, spin-polarised): 23 to 28 s each on 16 vCPUs (Intel Xeon).", "Our DFT code, PBEsol+U search for the lowest filling of the orbitals (64 atoms, 4 k-points, spin-polarised, light settings): 4.1 min on 16 vCPUs (Intel Xeon).", "Our DFT code, PBEsol+U relaxation, 2 runs (64 atoms, spin-polarised): 67 s (3×3×3 k-mesh, 7 steps) and 1.8 min (72 k-points, 2 steps) on 16 vCPUs (Intel Xeon).", "Our DFT code, PBEsol+U single point with band energies, 2 runs (64 atoms, 72 k-points, spin-polarised): 52 s (bands at 20 k-points) and 77 s (bands at 54 k-points) on 16 vCPUs (Intel Xeon).", "Our DFT code, PBEsol+U DFPT permittivity and Born charges with their ground state (64 atoms, 36 k-points, further k-points of its own for the field's response, spin-polarised): 7.4 min on 16 vCPUs (Intel Xeon).", "phonopy, phonon spectrum and thermal properties from given force constants (32 atoms): 33 s on 4 vCPUs (Intel Xeon).", "phonopy, phonon density of states from given force constants (32 atoms): 9 s on 4 vCPUs (Intel Xeon).", "phonopy, phonon dispersion from given force constants (32 atoms): 2 s on 4 vCPUs (Intel Xeon).", "Together these used 515 vCPU-hours."]}}